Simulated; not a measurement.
{"compound": "Ru(C20H28)", "formula": "C20H28Ru", "g_per_mol": 369.5, "ligands_with_charges_guessed_from_their_bond_lengths": {"C20H28": "CC(C)(C)C([c-]1cccc1)C([c-]1cccc1)C(C)(C)C, bound by 10 C"}, "crystal": "The start is a measured structure (at 100 K, David E. Herbert et al., 2010, doi:10.1021/ja9087049; COD 4101881). Some of its sites were disordered, and only one of each was kept. As it's used here, it's in P2_12_12 and is made of molecules, with 2 C20H28Ru in a primitive cell.", "method": "Plane-wave PAW DFT in VASP 6.6.1, at 520 eV, without spin–orbit coupling. rev-vdW-DF2 relaxed the crystal, with its cell and in its starting symmetry unless a mode at Γ proved clearly unstable, and the free molecule. r²SCAN-D4, r²SCAN+rVV10 and, in all but the dearest crystals, PBE0-D4 are single points on those structures. The compound is taken to stay this crystal and to evaporate whole: melting, other crystal forms, the loss of a ligand and decomposition weren't calculated, so a value doesn't show that it can be sublimed. Each molecule is in a cube that keeps it over 9 Å from its images, with a dipole correction. The crystal's k-mesh is 2×2×2 for its energies, in a primitive cell of 7.7×9.7×10.8 Å. PBE0's exact exchange is cut off at 7 Å in both phases. No larger or smaller molecule was tried in the vapour. Every method shares rev-vdW-DF2's harmonic vibrations. The crystal has no thermal expansion or disorder, which overstates the entropy of sublimation and the pressure. The gas is ideal, with one conformer and any mirror image. Above its melting point the real pressure is the liquid's, which is lower. The vibrations come from finite differences, of 0.007 Å in the gas and 0.007 Å in the crystal, in a cell of 196 atoms at one k-point, with Phonopy and no dipole–dipole correction. Imaginary modes count as real, and none as under 8 cm⁻¹. By our own approximation, each group that can turn has a weak further spring, so that its entropy tends to a free rotor's and doesn't grow without limit.", "known_errors": ["In a check against measurements, rev-vdW-DF2 met our marks for enthalpies and temperatures, but missed our mark for changes between like compounds. They're mostly halides, carbonyls, cyclopentadienyls and β-diketonates, with no amide or alkoxide. Some vibrations, single points and gases' shapes were redone after its first scores.", "On 69 measured crystals the enthalpy's mean error was 13% in rev-vdW-DF2, 13% in r²SCAN-D4, 19% in r²SCAN+rVV10 and 11% in PBE0-D4, with biases of +8%, +3%, +17% and +3%. Part of that is the measurements', as two of one compound differ by 13% on average, in the 39 that have several. In rev-vdW-DF2 the change between 92 like pairs was off by 14 kJ/mol (81% of its mean size), with the right sign in 40 of the 53 changes of 10 kJ/mol or more.", "On 29, the kelvins at which a measured pressure is reached were off by 8%, 12%, 8% and 12%, in that order of methods, and the pressures by a mean 1.0, 1.6, 1.0 and 1.7 powers of ten. For the 16 metal-organics, hypothetical packings included, log10 of the calculated pressure over the measured one averaged +1.2, +1.9, +0.1 and +2.4, and 9 M(acac)3's entropies of sublimation were 12 to 20% too high, which r²SCAN+rVV10's high enthalpies offset.", "Hypothetical packings were off by 24% in 25 enthalpies and 15% in 6 temperatures, in rev-vdW-DF2. The worst temperature, ZrBr4's, was off by -44%.", "A second DFT program, our DFT code, repeated 44 early crystals' static energies on the same structures. It differed by a mean 1.5% in r²SCAN+rVV10, but was always lower in rev-vdW-DF2: by 4 to 7% for compounds with carbon, and by up to 18% for halides.", "In small crystals, 680 eV (six tested) or finer grids (five) moved the static energies by 0.6% at most. Another 3 Å on the least vacuum and the mesh's least repeat (eleven) moved them by up to 0.3%, or 2% in SbI3. A larger cell for the vibrations moved six crystals' entropies by up to 1.6%, and their lowest optical modes by up to 7%, but in 39 whose first cell had forces of over 0.04 eV/Å it moved the entropy by up to 6%, and in 17 of those a low mode by 10 to 58%. ", "For a random 30 early molecules of over 35 atoms, a longer search of the gas's shapes, from another seed, gained at most 0.6 kJ/mol (0.3% of the static energy). "], "spin": {"net_unpaired_electrons": "0", "about": "No other spin of the crystal's own molecule was calculated."}, "sublimation": [{"change": "Ru(C20H28), crystal → Ru(C20H28), gas", "static_energy_kJ_per_mol": {"rev-vdW-DF2": 121.8, "r²SCAN-D4": 107.0, "r²SCAN+rVV10": 128.1, "PBE0-D4": 100.8, "range": "27.3 kJ/mol, 24% of their mean size"}, "enthalpy_at_298_K_kJ_per_mol": {"rev-vdW-DF2": 117.5, "r²SCAN-D4": 102.7, "r²SCAN+rVV10": 123.7, "PBE0-D4": 96.5, "range": "27.2 kJ/mol, 25% of their mean size"}, "entropy_at_298_K_and_1_bar_J_per_mol_K": 210, "zero_point_change_kJ_per_mol": -2.1}], "vapour_pressure_over_the_crystal": {"°C": [25, 125, 175, 225], "log10_Pa": {"r²SCAN-D4": [-2.0, 2.5, 4.0, 5.1], "r²SCAN+rVV10": [-5.7, -0.3, 1.5, 2.9], "PBE0-D4": [-0.9, 3.3, 4.7, 5.8]}, "K_at_which_it_is_133_Pa_(1_Torr)": {"rev-vdW-DF2": 444, "r²SCAN-D4": 387, "r²SCAN+rVV10": 469, "PBE0-D4": 364, "range": "105 K, 25% of their mean size"}}, "parts_of_the_first_static_energy_kJ_per_mol": {"parting_the_rigid_molecules_in_rev-vdW-DF2": 125.8, "their_relaxing_in_the_gas_in_rev-vdW-DF2": -4.0, "the_D4_term_of_r²SCAN-D4": 75.3, "the_D4_term_of_PBE0-D4": 117.1}, "in_rev-vdW-DF2": {"mean_bonds_Å": {"measured": {"Ru–C": 2.164}, "relaxed_crystal": {"Ru–C": 2.171}, "gas": {"Ru–C": 2.169}}, "crystal": {"density_g_per_cm3": 1.506, "short_contacts_between_molecules_Å": {"C···H": 2.63, "H···H": 2.22, "C···C": 3.38, "Ru···C": 4.3}, "lowest_optical_modes_at_Γ_cm-1": "27 38 43 43 56 60 69 72 74 78 78 78", "space_group": "P2_12_12", "hall_symbol": "P 2 2ab", "cell_Å_and_degrees": [7.75, 10.846, 9.693, 90.0, 90.0, 90.0], "fractional_sites": "Ru 0.0000 0.0000 0.4166; C 0.3441 0.8372 0.7811; C 0.0506 0.7879 0.8650; C 0.2232 0.9644 0.9660; C 0.1003 0.9836 0.7180; C 0.1741 0.8950 0.8331; C 0.1608 0.8368 0.3595; C 0.2678 0.9443 0.3502; C 0.0927 0.8300 0.4980; C 0.2671 0.0034 0.4825; C 0.1549 0.9359 0.5750; H 0.4353 0.9086 0.7453; H 0.3236 0.7714 0.6964; H 0.4057 0.7863 0.8663; H 0.1133 0.7230 0.9371; H 0.0184 0.7357 0.7708; H 0.9292 0.8186 0.9126; H 0.1155 0.0105 0.0182; H 0.2791 0.8987 0.0405; H 0.3228 0.0344 0.9436; H 0.1706 0.0720 0.7292; H 0.1388 0.7699 0.2777; H 0.3400 0.9747 0.2601; H 0.0037 0.7599 0.5361; H 0.3335 0.0887 0.5090"}, "gas": {"Ru(C20H28)": {"search": "The learned potential OrbMol-v2 relaxed 24 shaken starts, with any groups turned, and no other isomer tried. DFT relaxed the shape that it has in the crystal's start, and the potential's lowest. They ended within 0.3 kJ/mol.", "ligand_atoms_at_bonding_distance": "Ru has 10 C", "dipole_D": 1.36, "symmetry_within_0.3_Å": {"symmetry_number": 2, "is_chiral": true}, "lowest_modes_cm-1": "43 64 136 142 149 155 156 201 202 216 225 227", "structure_Å": "Ru -1.488 -0.212 0.695; C 1.801 3.238 0.348; C 1.744 2.417 -1.996; C 3.614 1.779 -0.405; C 1.591 -2.755 -1.931; C 3.134 -1.723 -0.281; C 2.939 -0.846 -2.653; C 1.242 0.794 -0.049; C 0.984 -0.477 -0.990; C 2.101 2.020 -0.556; C 2.176 -1.410 -1.441; C -2.402 1.827 0.604; C -1.920 1.621 1.937; C -1.513 -2.385 1.223; C -2.269 -2.218 0.018; C -1.293 1.664 -0.302; C -0.519 1.327 1.857; C -0.185 -1.875 0.992; C -1.414 -1.602 -0.955; C -0.113 1.310 0.465; C -0.118 -1.343 -0.357; H 1.976 3.001 1.411; H 0.765 3.590 0.245; H 2.472 4.068 0.074; H 2.322 3.308 -2.292; H 0.677 2.678 -2.078; H 1.957 1.625 -2.725; H 3.997 0.935 -0.987; H 4.166 2.677 -0.727; H 3.868 1.597 0.653; H 0.842 -2.600 -2.726; H 1.112 -3.323 -1.121; H 2.401 -3.374 -2.349; H 3.918 -2.420 -0.620; H 2.599 -2.211 0.549; H 3.632 -0.828 0.115; H 3.728 -1.553 -2.957; H 3.419 0.121 -2.474; H 2.255 -0.725 -3.511; H 1.760 0.415 0.854; H 0.535 -0.089 -1.925; H -3.414 2.107 0.323; H -2.502 1.706 2.851; H -1.859 -2.858 2.139; H -3.297 -2.532 -0.144; H -1.352 1.747 -1.386; H 0.138 1.105 2.698; H 0.615 -1.852 1.730; H -1.695 -1.327 -1.971"}}}, "run_times": ["r²SCAN single point on a molecule, to choose its spin, in VASP (49 atoms): 90 s on 16 vCPUs (AMD EPYC).", "rev-vdW-DF2 relaxation of a crystal and its cell in VASP (98 atoms): 468 s on 16 vCPUs (AMD EPYC).", "rev-vdW-DF2 force constants of a crystal by finite differences in VASP, 3 runs (196 atoms): 3,600 to 4,878 s each on 16 vCPUs (AMD EPYC).", "phonons and free energies from the force constants, in Phonopy (98 atoms): 3 s on 4 vCPUs (AMD EPYC).", "single points on a crystal, up to r²SCAN+rVV10, in VASP (98 atoms): 162 s on 16 vCPUs (AMD EPYC).", "single points on a crystal, up to PBE0, in VASP (98 atoms): 824 s on 16 vCPUs (AMD EPYC).", "rev-vdW-DF2 single point on a molecule in its crystal's shape, in VASP (49 atoms): 130 s on 16 vCPUs (AMD EPYC).", "a search of a molecule's shapes, with the learned potential OrbMol-v2 (49 atoms): 106 s on 8 vCPUs (Intel Xeon).", "rev-vdW-DF2 relaxation of a molecule in VASP, 2 runs (49 atoms): 559 to 1,418 s each on 16 vCPUs (Intel Xeon).", "rev-vdW-DF2 force constants of a molecule by finite differences in VASP, 4 runs (49 atoms): 1,971 to 2,412 s each on 16 vCPUs (AMD EPYC, Intel Xeon).", "single points on a molecule, up to r²SCAN+rVV10, in VASP (49 atoms): 431 s on 16 vCPUs (AMD EPYC).", "single points on a molecule, up to PBE0, in VASP (49 atoms): 572 s on 16 vCPUs (AMD EPYC)."]}